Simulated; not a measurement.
{"formula": "ZnMoO4", "space_group": "P2/c", "property": "spin–orbit splittings at the band edges", "method": {"name": "r²SCAN with spin–orbit coupling", "program": "dft", "known_error": "In our tests on 11 semiconductors with no atom heavier than tellurium, r²SCAN's split-off energies were typically 5% under the measured ones (in Carrier and Wei, arXiv:cond-mat/0403409), while its gaps are usually too narrow, and its spin splittings have had only one test against measurement (Sakano et al., arXiv:1205.3005)."}, "notes": ["The bands, and so the gap, were made self-consistent with spin–orbit coupling, with no atom moved.", "The crystal has an inversion, which with time reversal keeps every level twofold, so no band's spins are split.", "Coordinates of k are in the reciprocal axes of the conventional cell.", "The remaining notes are on the crystal's structure and ground state.", "The gap in r²SCAN is typically 20 to 30% too narrow, by our tests."], "values": {"r²SCAN_gap_without_the_coupling_eV": 2.53, "r²SCAN_gap_with_the_coupling_eV": 2.52, "valence_top_at": "near k = (0.02, 0.14, −0.25)", "conduction_bottom_at": "zone-boundary point k = (0, 0.5, 0)", "valence_spin_splitting_meV": 0, "valence_spin_splitting_coefficient_α_eV_Å": 0, "conduction_spin_splitting_meV": 0, "conduction_spin_splitting_coefficient_α_eV_Å": 0}, "measured": ["Measured: band gap 3.17 eV (powder, diffuse reflectance).", "Measured: band gap 3.22 eV (wolframite)."], "structure": {"cell": {"a": 4.677, "b": 5.742, "c": 4.869, "beta": 90.13}, "sites": [["Zn", "2e", 0, 0.1873, 0.25], ["Mo", "2f", 0.5, 0.6898, 0.25], ["O", "4g", 0.2444, 0.1232, 0.5942], ["O", "4g", 0.2825, 0.3946, 0.0598]], "relaxed_in": "r²SCAN", "starting_structure": "a calculated one from the Materials Project"}, "ground_state": {"method": "r²SCAN", "program": "dft", "energy_above_hull_meV_per_atom": 0, "magnetic_order": "none"}, "notes_on_the_results": {"notes": ["Without the coupling, neither edge is a threefold level that lies clear of the other bands, so no split-off energy is given."]}, "run_times": {"this_property": ["r²SCAN+SOC single point with band energies (12 atoms, 72 k-points, with a search for the band edges): 3.0 min on 16 vCPUs (Intel Xeon)."]}}